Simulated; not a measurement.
{"formula": "Ca4Ir8P7", "space_group": "P2_1/m", "property": "Bader charges", "method": {"name": "r²SCAN, with Bader's analysis of the density", "program": "our DFT code", "known_error": "In our tests on over 100 crystals, our DFT code's and VASP's mean charges of an element differed by 0.01 e in the median, and by about 0.3 e at most, in perchlorates, where our DFT code's match a calculation with all the electrons."}, "notes": ["Sites are numbered by element in the order of the structure's list, and are given only where an element's atoms differ by 0.05 e or more.", "A Bader charge is not an oxidation state: in a salt it's usually smaller, and in an alloy it also counts how the atoms share the space.", "Our own script averages the atoms' charges, and gives any maximum of the density on a bond between two like atoms of a non-metal or metalloid to those atoms.", "Electrons between the atoms, as in an electride, count as an atom's unless the density has a maximum there.", "The values leave out spin–orbit coupling."], "structure": {"cell": {"a": 12.552, "b": 3.948, "c": 13.075, "beta": 98.96}, "sites": [["Ca", "2e", 0.0146, 0.25, 0.2086], ["Ca", "2e", 0.6032, 0.25, 0.7083], ["Ca", "2e", 0.7141, 0.25, 0.0653], ["Ca", "2e", 0.7835, 0.25, 0.394], ["Ir", "2e", 0.0539, 0.25, 0.4516], ["Ir", "2e", 0.1628, 0.25, 0.7731], ["Ir", "2e", 0.2291, 0.25, 0.1045], ["Ir", "2e", 0.417, 0.25, 0.501], ["Ir", "2e", 0.4859, 0.25, 0.9249], ["Ir", "2e", 0.562, 0.25, 0.2264], ["Ir", "2e", 0.8389, 0.25, 0.6418], ["Ir", "2e", 0.9231, 0.25, 0.9726], ["P", "2e", 0.0284, 0.25, 0.6282], ["P", "2e", 0.1105, 0.25, 0.938], ["P", "2e", 0.2416, 0.25, 0.4206], ["P", "2e", 0.3444, 0.25, 0.7813], ["P", "2e", 0.4091, 0.25, 0.088], ["P", "2e", 0.5562, 0.25, 0.4007], ["P", "2e", 0.8098, 0.25, 0.8118]], "relaxed_in": "r²SCAN", "starting_structure": "a measured one from the Crystallography Open Database"}, "values": {"mean_charges_e": {"Ca": 1.42, "Ir": -0.56, "P": -0.17}, "charges_of_unlike_sites_e": {"Ir1": -0.43, "Ir2": -0.95, "Ir3": -0.52, "Ir4": -0.5, "Ir5": -0.43, "Ir6": -0.61, "Ir7": -0.56, "Ir8": -0.46, "P1": -0.18, "P2": -0.21, "P3": -0.13, "P4": -0.12, "P5": -0.13, "P6": -0.2, "P7": -0.22}, "mean_basin_volumes_Å3": {"Ca": 12.4, "Ir": 20.1, "P": 15.7}}, "ground_state": {"method": "r²SCAN", "program": "our DFT code", "energy_above_hull_meV_per_atom": 0, "magnetic_order": "none"}, "run_times": {"this_property": ["Our DFT code, r²SCAN single point with Bader charges (38 atoms, 144 k-points): 91 s on 16 vCPUs (AMD EPYC)."]}}